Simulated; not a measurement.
{"formula": "ReB4", "space_group": "P6_3/mmc", "property": "the elastic constants, and the bulk, shear and Young's moduli", "method": {"name": "small strains, starting from the crystal as relaxed in PBE+D3", "program": "our DFT code", "run_in": "PBE+D3", "as_run": ["Our DFT code strained the relaxed crystal, in PBE+D3."], "in_general": "The cell is strained slightly along each independent direction, its atoms are relaxed, and the elastic constants are read from the stresses, in the ground state's own method and magnetic order. The moduli are Hill's means for a dense polycrystal at 0 K. They say how a perfect crystal gives at first, and nothing of when it yields or breaks. Our DFT code, VASP or ABINIT gives the forces and stresses, and our own scripts fit the constants to them. Outside our DFT code they also relax the atoms, and they correct VASP's stress for its cutoff."}, "notes": ["Our DFT code strained the relaxed crystal, in PBE+D3."], "values": {"bulk_modulus_in_GPa": 324, "shear_modulus_in_GPa": 236, "Young's_modulus_in_GPa": 570}, "structure": {"cell": {"a": 2.91, "c": 10.779}, "sites": [["Re", "2c", "1/3", "2/3", 0.25], ["B", "4f", "1/3", "2/3", 0.0419], ["B", "4f", "1/3", "2/3", 0.615]], "relaxed_in": "PBE+D3", "starting_structure": "a guess, made by putting its elements into the structure of WB4 from the Open Quantum Materials Database"}, "notes_on_the_results": {"notes": ["Elastic constants in GPa (atoms relaxed under strains of about 2%, x along a and y in the plane of a and b): C₁₁ = 597, C₁₂ = 133, C₁₃ = 123, C₃₃ = 1049, C₄₄ = 187.", "A polycrystal, by Hill's mean: bulk modulus 324 GPa, shear modulus 236 GPa, Young's modulus 570 GPa, Poisson's ratio 0.21."]}, "run_times": {"this_calculation": ["Our DFT code, PBE+D3 relaxation in a fixed cell for the elastic constants, 4 runs (10 atoms, 3,703 k-points): from 5 s (4 steps) to 24 s (6 steps) on 16 vCPUs (AMD EPYC), summing to 57 s."]}}